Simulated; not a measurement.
{"series": "O–P pairs in conductors", "what_changes": "the host", "about": "These values are gathered from the members' own records, and the series may have further members that aren't given here. A pair of members is compared in the methods that have both. The methods disagree on it if two put it in opposite orders, each by more than any stated margin, and it's otherwise too close to tell if one is within that margin. Signs are counted likewise. A percentage is null where the mean size is within the margin. Agreement between methods doesn't show that they're right.", "quantities": [{"quantity": "the greatest binding energy among the forms calculated, positive where the two attract, in eV", "methods_and_checks": [{"for": ["Al, with O (between the sites) and P (in place of Al)"], "about": "Plane-wave PAW DFT in VASP 6.6.1, at 0 K and with no zero-point energy, in one periodic supercell of the ideal crystal. The learned potential PET-MAD proposed starts, and r²SCAN relaxed them. PBEsol and RPBE are single points on those structures, scaled to each one's own volume, and might themselves prefer others. r²SCAN is corrected to a denser k-mesh, on which the other two ran self-consistently. All three share r²SCAN's correction for elastic images. Against five measured pairs of substitutional metals in Cu and Ag, r²SCAN's mean error is 0.03 eV (29%), and it missed our mark on their differences, so close members may be out of order. It binds six measured pairs with interstitial guests in Nb and Ta 8 to 80% too weakly, which met our mark for two interstitials, and missed it for an interstitial with a substitutional guest. Compounds haven't been checked. In three tests in Al and Cu, a larger cell moved r²SCAN's values by 0.001 to 0.08 eV (2 to 60%)."}, {"for": ["Cu, with O (between the sites) and P (in place of Cu)", "Mo, with O (between the sites) and P (in place of Mo)", "Ru, with O (between the sites) and P (in place of Ru)"], "about": "Plane-wave PAW DFT in VASP 6.6.1, at 0 K and with no zero-point energy, in one periodic supercell of the ideal crystal. The learned potential PET-MAD proposed starts, and r²SCAN relaxed them. PBEsol and RPBE are single points on those structures, scaled to each one's own volume, and might themselves prefer others. All three share r²SCAN's corrections for a denser k-mesh and for elastic images. Against five measured pairs of substitutional metals in Cu and Ag, r²SCAN's mean error is 0.03 eV (29%), and it missed our mark on their differences, so close members may be out of order. It binds six measured pairs with interstitial guests in Nb and Ta 8 to 80% too weakly, which met our mark for two interstitials, and missed it for an interstitial with a substitutional guest. Compounds haven't been checked. In three tests in Al and Cu, a larger cell moved r²SCAN's values by 0.001 to 0.08 eV (2 to 60%)."}], "members": [{"member": "Al, with O (between the sites) and P (in place of Al)", "note": "r²SCAN's are 3.18 Å apart.", "r²SCAN": 0.125, "PBEsol": 0.088, "RPBE": 0.111}, {"member": "Cu, with O (between the sites) and P (in place of Cu)", "note": "r²SCAN's are 1.64 Å apart. Its own record lists doubts.", "r²SCAN": 0.465, "PBEsol": 0.505, "RPBE": 0.555}, {"member": "Mo, with O (between the sites) and P (in place of Mo)", "note": "r²SCAN's are 1.81 Å apart. Its own record lists doubts.", "r²SCAN": 0.772, "PBEsol": 0.773, "RPBE": 0.746}, {"member": "Ru, with O (between the sites) and P (in place of Ru)", "note": "r²SCAN's are 1.67 Å apart.", "r²SCAN": 1.391, "PBEsol": 1.402, "RPBE": 1.32}], "agreement": {"margin": 0.02, "all methods": {"on_each_member's_sign": {"agree": 4, "disagree": 0}, "on_each_pair's_order": {"agree": 6, "disagree": 0}}, "PBEsol against r²SCAN": {"on_each_member's_sign": {"agree": 4, "disagree": 0}, "on_each_pair's_order": {"agree": 6, "disagree": 0}, "mean_difference": 0.00375, "mean_absolute_difference_as_percent_of_the_mean_size": 3.2, "mean_absolute_difference_in_changes_between_members_as_percent_of_their_mean_size": 5.9}, "RPBE against r²SCAN": {"on_each_member's_sign": {"agree": 4, "disagree": 0}, "on_each_pair's_order": {"agree": 6, "disagree": 0}, "mean_difference": -0.00525, "mean_absolute_difference_as_percent_of_the_mean_size": 7.3, "mean_absolute_difference_in_changes_between_members_as_percent_of_their_mean_size": 12.1}}}, {"quantity": "the binding energy of the closest form calculated (r²SCAN's lowest of any within 0.15 Å of the least distance), positive where the two attract, in eV", "methods_and_checks": [{"for": ["Al, with O (between the sites) and P (in place of Al)"], "about": "Plane-wave PAW DFT in VASP 6.6.1, at 0 K and with no zero-point energy, in one periodic supercell of the ideal crystal. The learned potential PET-MAD proposed starts, and r²SCAN relaxed them. PBEsol and RPBE are single points on those structures, scaled to each one's own volume, and might themselves prefer others. r²SCAN is corrected to a denser k-mesh, on which the other two ran self-consistently. All three share r²SCAN's correction for elastic images. Against five measured pairs of substitutional metals in Cu and Ag, r²SCAN's mean error is 0.03 eV (29%), and it missed our mark on their differences, so close members may be out of order. It binds six measured pairs with interstitial guests in Nb and Ta 8 to 80% too weakly, which met our mark for two interstitials, and missed it for an interstitial with a substitutional guest. Compounds haven't been checked. In three tests in Al and Cu, a larger cell moved r²SCAN's values by 0.001 to 0.08 eV (2 to 60%)."}, {"for": ["Cu, with O (between the sites) and P (in place of Cu)", "Mo, with O (between the sites) and P (in place of Mo)", "Ru, with O (between the sites) and P (in place of Ru)"], "about": "Plane-wave PAW DFT in VASP 6.6.1, at 0 K and with no zero-point energy, in one periodic supercell of the ideal crystal. The learned potential PET-MAD proposed starts, and r²SCAN relaxed them. PBEsol and RPBE are single points on those structures, scaled to each one's own volume, and might themselves prefer others. All three share r²SCAN's corrections for a denser k-mesh and for elastic images. Against five measured pairs of substitutional metals in Cu and Ag, r²SCAN's mean error is 0.03 eV (29%), and it missed our mark on their differences, so close members may be out of order. It binds six measured pairs with interstitial guests in Nb and Ta 8 to 80% too weakly, which met our mark for two interstitials, and missed it for an interstitial with a substitutional guest. Compounds haven't been checked. In three tests in Al and Cu, a larger cell moved r²SCAN's values by 0.001 to 0.08 eV (2 to 60%)."}], "members": [{"member": "Al, with O (between the sites) and P (in place of Al)", "note": "r²SCAN's are 2.70 Å apart.", "r²SCAN": -0.267, "PBEsol": -0.303, "RPBE": -0.187}, {"member": "Cu, with O (between the sites) and P (in place of Cu)", "note": "r²SCAN's are 1.64 Å apart. Its own record lists doubts.", "r²SCAN": 0.465, "PBEsol": 0.505, "RPBE": 0.555}, {"member": "Mo, with O (between the sites) and P (in place of Mo)", "note": "r²SCAN's are 1.81 Å apart. Its own record lists doubts.", "r²SCAN": 0.772, "PBEsol": 0.773, "RPBE": 0.746}, {"member": "Ru, with O (between the sites) and P (in place of Ru)", "note": "r²SCAN's are 1.67 Å apart.", "r²SCAN": 1.391, "PBEsol": 1.402, "RPBE": 1.32}], "agreement": {"margin": 0.02, "all methods": {"on_each_member's_sign": {"agree": 4, "disagree": 0}, "on_each_pair's_order": {"agree": 6, "disagree": 0}}, "PBEsol against r²SCAN": {"on_each_member's_sign": {"agree": 4, "disagree": 0}, "on_each_pair's_order": {"agree": 6, "disagree": 0}, "mean_difference": 0.004, "mean_absolute_difference_as_percent_of_the_mean_size": 3.0, "mean_absolute_difference_in_changes_between_members_as_percent_of_their_mean_size": 4.5}, "RPBE against r²SCAN": {"on_each_member's_sign": {"agree": 4, "disagree": 0}, "on_each_pair's_order": {"agree": 6, "disagree": 0}, "mean_difference": 0.0183, "mean_absolute_difference_as_percent_of_the_mean_size": 9.2, "mean_absolute_difference_in_changes_between_members_as_percent_of_their_mean_size": 11.2}}}]}